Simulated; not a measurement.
{"material": "bilayer Ta₂NiS₅", "family": "van der Waals bilayers", "design": {"layer": "Ta2NiS5"}, "method": "The DFT code. r²SCAN+rVV10 with PAW at 500 eV (700 eV for the lattice) and 0.1 eV of Gaussian smearing, on two layers in about 14 Å or more of vacuum. The lattice and atoms are relaxed, and again with the layers pressed up to 1.2 Å closer, and the lower minimum is kept. Then one layer is moved in steps of 0.1 to 0.25 Å, and the planes of atoms are nudged. Band gaps are found on a k-mesh, where any spin–orbit shift is r²SCAN's, and any shift to HSE06 is interpolated from a mesh that may be coarser.", "check_against_measurements": {"summary": "Against the shear modes of few-layer graphene, hBN and 18 stacks of chalcogenides, measured by Raman scattering or pump and probe, the mean shear stiffness was 38% off in a change between two of them, and it met the check's bar only without Bi₂Te₃ (Zhao et al., 2014), which had been set aside beforehand. It was too low in every case, and by 26 to 62% in the tellurides, among them MnBi₂Te₄ (Bartram et al., 2022), the only magnet or ternary, and one crystal's softer direction was threefold off (Froehlicher et al., 2017). Against breathing modes the normal stiffness was too low in 17 of 20 crystals, and most of its error is from Bi₂Te₃ and MnBi₂Te₄, whose measurements others contradict. The gap was 0.15 Å wider on average than 26 bulk crystals' (Crystallography Open Database), or 0.08 Å without the four whose outermost atoms are pnictogens. The work of separation missed its bar, and at 0.19 J/m² off in a change did no better than predicting none.", "properties": {"shear stiffness": {"bar": "met", "least_change_taken_as_resolved": "40%"}, "normal stiffness": {"bar": "missed, with an error in a change of 76% on all 20 crystals, against a bar of 28%, and 104% for predicting no change", "least_change_taken_as_resolved": "80%"}, "gap between the layers": {"bar": "missed, with an error in a change of 0.33 Å, against a bar of 0.15, and 0.64 for predicting no change", "least_change_taken_as_resolved": "0.35 Å"}}, "failed": {"work of separation": "an error in a change of 0.19 J/m², against a bar of 0.10 and 0.19 for predicting no change"}}, "no_result": "The stack is not at a minimum: its energy falls as some of its planes move.", "run_times": ["r²SCAN+rVV10 single points, 2 runs (16 atoms): 15 to 33 s each on 16 vCPUs (AMD EPYC).", "r²SCAN+rVV10 relaxation of the lattice in the DFT code, 2 runs (32 atoms): 461 to 1,199 s each on 16 vCPUs (AMD EPYC, Intel Xeon).", "r²SCAN+rVV10 relaxation, 3 runs (16 to 32 atoms): 51 to 108 s each on 16 vCPUs (AMD EPYC).", "r²SCAN+rVV10 single points, 22 runs (32 atoms): 187 to 1,022 s each on 16 vCPUs (AMD EPYC, Intel Xeon)."]}